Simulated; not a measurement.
{"formula": "Li3Ag3ZnF8", "space_group": "R-3m", "property": "spin–orbit splittings at the band edges", "method": {"name": "r²SCAN with spin–orbit coupling", "program": "dft", "known_error": "In our tests on 11 semiconductors with no atom heavier than tellurium, r²SCAN's split-off energies were typically 5% under the measured ones (in Carrier and Wei, arXiv:cond-mat/0403409), while its gaps are usually too narrow, and its spin splittings have had only one test against measurement (Sakano et al., arXiv:1205.3005)."}, "notes": ["The bands, and so the gap, were made self-consistent with spin–orbit coupling, with no atom moved.", "The crystal has an inversion, which with time reversal keeps every level twofold, so no band's spins are split.", "The remaining notes are on the crystal's structure and ground state.", "r²SCAN puts Cu's and Ag's filled d levels too high, so such a compound's gap is typically 1 to 2 eV too narrow, and can close."], "structure": {"cell": {"a": 5.929, "c": 17.345}, "sites": [["Li", "9d", 0.5, 0, 0.5], ["Ag", "9e", 0.5, 0, 0], ["Zn", "3b", 0, 0, 0.5], ["F", "6c", 0, 0, 0.2276], ["F", "18h", 0.1642, 0.8358, 0.5638]], "relaxed_in": "r²SCAN", "starting_structure": "a calculated one from the Alexandria database"}, "values": {"r²SCAN_gap_without_the_coupling_eV": 2.45, "r²SCAN_gap_with_the_coupling_eV": 2.33, "valence_top_at": "Γ", "conduction_bottom_at": "Γ", "valence_spin_splitting_meV": 0, "valence_spin_splitting_coefficient_α_eV_Å": 0, "conduction_spin_splitting_meV": 0, "conduction_spin_splitting_coefficient_α_eV_Å": 0}, "ground_state": {"method": "r²SCAN", "program": "dft", "energy_above_hull_meV_per_atom": 33, "magnetic_order": "none"}, "notes_on_the_results": {"notes": ["Without the coupling, neither edge is a threefold level that lies clear of the other bands, so no split-off energy is given.", "The remaining notes are on the crystal's structure and ground state.", "The crystal's relaxation began in space group C2/m with 15 atoms in the primitive cell, and ended within 0.03 Å of the higher symmetry of space group R-3m."]}, "run_times": {"this_property": ["r²SCAN+SOC single point with band energies (15 atoms, 60 k-points, with a search for the band edges over many further k-points): 35 s on 16 vCPUs (Intel Xeon)."]}}